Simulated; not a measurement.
{"formula": "SrAg3Mn4O12", "space_group": "Im-3", "property": "optical response and colour of a metal", "method": {"name": "r²SCAN+U (U = 1.7 eV on Mn)", "program": "dft", "known_error": "In our tests on 21 metals, its reflectance near 633 nm missed the measured one by 4 percentage points in the median, but by 19 to 28 in copper, TiN and AuAl₂, and in an earlier test by 38 in VN."}, "notes": ["The spectrum is that of independent particles, without local fields or spin–orbit coupling. The free electrons' damping isn't calculated, but taken as 0.1 eV. The transitions between bands are smeared by 0.1 eV, and their lifetimes, which would smooth peaks and dips, are left out.", "A reflectance is a flat surface's at normal incidence, and the colour is that of its mirror reflection in daylight. They and ε are means over polarisations. The film is free-standing and has that mean ε, and the sunlight is AM1.5G. The sphere is far smaller than the wavelength, and a value for a range is a mean over photon energy. The dip is the lowest clear local minimum from 390 to 750 nm, and its place is only rough.", "These are the figures of the magnetic order that is given, and can change much with that order. The plasma energy and colour can be far off if the moments are false.", "The lowest plasmon is taken as the first energy at which ε₁ rises through zero with an ε₂ under 2, or under 5 if that zero is sharp.", "The remaining notes are on the crystal's structure and ground state.", "r²SCAN+U can choose the wrong magnetic order, or give one to a crystal that really has none."], "caution": "The crystal's structure or ground state is in some doubt; see the notes after the results.", "structure": {"cell": {"a": 7.521}, "sites": [["Ag", "6b", 0, 0.5, 0.5], ["Sr", "2a", 0, 0, 0], ["Mn", "8c", 0.25, 0.25, 0.25], ["O", "24g", 0, 0.1845, 0.3005]], "relaxed_in": "r²SCAN+U (U = 1.7 eV on Mn)", "starting_structure": "a calculated one from the Open Quantum Materials Database"}, "values": {"unscreened_plasma_energy_of_free_electrons_eV": 2.94, "lowest_plasmon_eV": null, "interband_onset_eV": null, "reflectance_percent": {"450 nm": 27, "550 nm": 29, "633 nm": 23, "650 nm": 23}, "permittivity_at_633_nm": {"ε1": 4.9, "ε2": 4.6}, "dip_in_reflectance": {"wavelength_nm": 470, "reflectance_percent": 24}, "interband_ε2": {"0.5 eV": 18, "0.75 eV": 16, "1 eV": 8.9, "1.25 eV": 4.5, "1.5 eV": 3.9, "2 eV": 4.4, "3 eV": 7.6, "5 eV": 4.1}, "colour_CIELAB": {"L*": 59, "a*": -6, "b*": 0, "C*": 6}, "sunlight_absorbed_by_an_opaque_piece_percent": 65, "daylight_through_a_10_nm_film_percent": 55, "absorption_of_a_small_sphere_in_water_um2_per_um3": {"400 to 700 nm": 14, "700 to 1350 nm": 15}, "mean_interband_ε2_from_800_to_2500_nm": 10}, "ground_state": {"method": "r²SCAN+U", "program": "dft", "energy_above_hull_meV_per_atom": 39, "magnetic_order": "ferromagnetic", "kind_of_order_is_decided_in_this_method": false}, "notes_on_the_results": {"notes": ["The mean ε₁ first rises through zero at 1.35 eV, but with an ε₂ of 4.5 that is too damped to count as a plasmon. With such a loss a zero counts only if its width is under a fifth of its energy, and this one's width is 0.64 eV. The mean ε has no plasmon up to 24 eV.", "Up to 8 eV, the mean ε₂ of the transitions between bands has local peaks of 7.1 at 2.4 eV and 9.8 at 3.2 eV. It is already over 1 at 0.3 eV, the lowest energy that is looked at, so no onset is given.", "Between 0.5 and 5 eV, a small sphere of it in water absorbs with its most prominent peak at 1.22 eV, where its cross-section for each volume is 24 μm² per μm³ and ε is −2.2 + 5.1i. By 5 eV that cross-section has risen further, to 65. The sphere's plasmon needs ε₁ near −3.5 and a small ε₂.", "The remaining notes are on the crystal's structure and ground state.", "The magnetic order is undecided, since the lowest states are too close to rank with confidence.", "The crystal comes out as a metal with its U, which suits insulators: a U favours moments, and an order of charges or orbitals that would open a gap can be missed."]}, "run_times": {"this_property": ["r²SCAN+U single point with independent-particle optics (20 atoms, 8×8×8 k-mesh, 205 bands, k·p interpolation between the k-points, spin-polarised): 42 s on 16 vCPUs (AMD EPYC)."]}}